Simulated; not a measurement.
{"formula": "YAgCr2O8", "space_group": "I-4", "property": "lattice thermal conductivity", "of": {"temperature_K": 300}, "method": {"name": "the phonons' Boltzmann equation with three-phonon, four-phonon and isotope scattering, and wave-like tunnelling between branches, on forces from r²SCAN", "program": "The DFT code, phono3py 4.13 and FourPhonon 1.3, with our own scripts for the force constants", "known_error": "In our test of r²SCAN near 300 K on 44 crystals that are bonded in three dimensions, it lay typically 13% above single crystals' measured values and 50% above polycrystals', and one in ten was off by a factor of 2."}, "notes": ["The crystal is taken as perfectly ordered, and any mixing of its elements on one kind of site, as in a solid solution, would usually lower the conductivity, and greatly if their masses differ widely.", "The conductivity is a mean over directions, for the perfect lattice as it is at 0 K, whether or not that survives to this temperature.", "The force constants were fitted to the forces in 118 randomly displaced supercells, with Born charges found by perturbation theory with r²SCAN.", "The strongest bonds set the cubic forces' share, which says little of a loosely held atom.", "The carriers' medians are weighted by the heat that each mode carries, and that of the free path needn't be the product of the other two. These medians follow whichever modes still carry the heat, so more scattering can raise them.", "Branches are counted from the lowest at each wavevector.", "The phonons' mesh has 810 wavevectors, and a listed mode's share of the heat is that of all its equivalent wavevectors together. The modes nearest Γ also stand for the longer waves that the mesh misses, so their shares, and those of the lowest frequencies, depend on the mesh.", "Tunnelling between branches is in the conductivity, and is left out of the shares of the heat and of the medians.", "An element's sites are numbered in the order in which the structure lists them.", "Wavevectors q are in the reciprocal axes of the conventional cell.", "The remaining notes are on the crystal's structure and ground state.", "The gap in r²SCAN is typically 20 to 30% too narrow, by our tests."], "structure": {"cell": {"a": 5.024, "c": 11.407}, "sites": [["Ag", "2a", 0, 0, 0], ["Y", "2c", 0, 0.5, 0.25], ["Cr", "2b", 0, 0, 0.5], ["Cr", "2d", 0, 0.5, 0.75], ["O", "8g", 0.12, 0.2427, 0.4178], ["O", "8g", 0.1363, 0.7453, 0.8254]], "relaxed_in": "r²SCAN", "starting_structure": "a calculated one, made by putting other elements into a structure from the Materials Project or the Crystallography Open Database and relaxing it with the learned potential PET-OMat"}, "values": {"conductivity_W_per_m_K": 2.2, "conductivity_by_axis_W_per_m_K": {"a": 2.4, "b": 2.4, "c": 1.7}, "isotopically_pure_conductivity_W_per_m_K": 2.2, "conductivity_in_100_nm_grains_W_per_m_K": 1.9, "conductivity_by_axis_within_one_100_nm_grain_W_per_m_K": {"a": 2.1, "b": 2.1, "c": 1.5}, "frequency_below_which_heat_is_carried_in_100_nm_grains_cm-1": {"50%": 68, "90%": 329}, "percent_of_heat_by_the_lowest_three_branches_in_100_nm_grains": 58, "lattice_thermal_diffusivity_mm2_per_s": 0.85, "isochoric_heat_capacity_MJ_per_m3_K": 2.57, "heat_carriers": {"median_free_path_nm": 9.4, "median_speed_km_per_s": 2.3, "median_lifetime_ps": 3.8, "percent_of_heat_capacity_that_carries_half_the_heat": 1.3}, "frequency_below_which_heat_is_carried_cm-1": {"50%": 59, "90%": 250}, "percent_of_heat_by_frequency_cm-1": {"0 to 50": 37, "50 to 100": 29, "100 to 150": 15, "150 to 200": 6, "200 to 250": 2, "250 to 300": 1, "300 to 350": 1, "350 to 400": 2, "400 to 450": 1, "over 450": 4}, "percent_of_heat_by_branch": {"1": 23, "2": 23, "3": 19, "4": 3, "5": 4, "6": 5, "7 to 36": 24}, "modes_that_carry_the_most_heat": [{"branch": 3, "at": "q = (1/9, 0, 0)", "equivalent_wavevectors": 4, "frequency_cm-1": 42, "speed_km_per_s": 5.3, "lifetime_ps": 12, "percent_of_heat": 5.2}, {"branch": 3, "at": "q = (1/9, 0, 1/5)", "equivalent_wavevectors": 8, "frequency_cm-1": 51, "speed_km_per_s": 5.0, "lifetime_ps": 6.8, "percent_of_heat": 4.3}, {"branch": 2, "at": "q = (1/9, 0, 0)", "equivalent_wavevectors": 4, "frequency_cm-1": 22, "speed_km_per_s": 3.2, "lifetime_ps": 17, "percent_of_heat": 2.9}, {"branch": 1, "at": "q = (1/9, 0, 1/5)", "equivalent_wavevectors": 8, "frequency_cm-1": 25, "speed_km_per_s": 2.5, "lifetime_ps": 16, "percent_of_heat": 2.6}, {"branch": 3, "at": "q = (0, 0, 1/5)", "equivalent_wavevectors": 2, "frequency_cm-1": 31, "speed_km_per_s": 5.2, "lifetime_ps": 16, "percent_of_heat": 2.4}, {"branch": 2, "at": "q = (1/9, 0, 1/5)", "equivalent_wavevectors": 8, "frequency_cm-1": 28, "speed_km_per_s": 3.1, "lifetime_ps": 10, "percent_of_heat": 2.4}, {"branch": 2, "at": "q = (1/9, 1/9, 0)", "equivalent_wavevectors": 4, "frequency_cm-1": 31, "speed_km_per_s": 3.0, "lifetime_ps": 20, "percent_of_heat": 2.2}, {"branch": 1, "at": "q = (1/9, 0, 0)", "equivalent_wavevectors": 4, "frequency_cm-1": 20, "speed_km_per_s": 2.8, "lifetime_ps": 18, "percent_of_heat": 2.2}], "heat_capacity_weighted_anharmonic_linewidth_percent_of_frequency": 2.8, "cubic_forces_at_classical_thermal_displacements_percent_of_harmonic": 14, "four_phonon_percent_of_heat_carrying_phonons_scattering": 12, "tunnelling_percent_of_conductivity": 17}, "ground_state": {"method": "r²SCAN", "program": "dft", "energy_above_hull_meV_per_atom": 7, "magnetic_order": "none"}, "notes_on_the_results": {"notes": ["The conductivity would be 12% higher without four-phonon scattering, and unchanged in the relaxation-time approximation.", "Our own correction for the longest sound waves, which phono3py's mesh samples poorly, gives 10% of the conductivity.", "The grains' walls are taken to scatter every phonon. The conductivity in grains includes 0.37 W/(m K) of tunnelling, which was calculated again with the walls' scattering added to the modes' widths. The values by axis within one grain include tunnelling.", "Tunnelling isn't calculated again for the mean values without four-phonon scattering and with one isotope of each element, but is held at 0.37 W/(m K).", "By the fitted force constants, the lowest optical mode at Γ is 89 cm⁻¹, moving the atoms mostly perpendicular to c, with 69% of its kinetic energy on Ag, 13% on Y and 12% on O; and the lowest mode of the waves that double the cell, at the zone-boundary point q = (0, 0, 1), is 65 cm⁻¹, moving the atoms mostly perpendicular to c, with 69% of its kinetic energy on Ag, 17% on O (12% on O1) and 10% on Cr. A mode can be low because its atoms are heavy, so these shares needn't show which atom is held most loosely.", "A separate calculation of its harmonic spectrum, by frozen waves, found no imaginary mode at its own wavevectors."]}, "run_times": {"this_property": ["Drawing of randomly displaced supercells: 2 s on 4 vCPUs (Intel Xeon).", "r²SCAN single point, 96 runs: from 8 s (48 atoms, 12 k-points) to 25 s (60 atoms, 24 k-points) on 16 vCPUs (AMD EPYC), summing to 21 min.", "r²SCAN single point, 26 runs (36 atoms): from 21 s to 28 s (both of those: 18 k-points) on 4 vCPUs (AMD EPYC), summing to 11 min.", "r²SCAN DFPT permittivity and Born charges with their ground state (12 atoms, 128 k-points, further k-points of its own for the field's response): 23 s on 16 vCPUs (AMD EPYC).", "phono3py and FourPhonon, phonon Boltzmann transport with three-phonon scattering and randomly sampled four-phonon processes, after a fit of force constants to given forces (12 atoms, 810 three-phonon q-points): 3.0 min on 16 vCPUs (Intel Xeon).", "Together these used 7.2 vCPU-hours."]}}